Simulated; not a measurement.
{"material": "amorphous Ti₅₉Ba₂₄Ta₁₇ oxide", "family": "optical oxide films and glasses", "design": {"base": "Ti", "second": "Ta", "second_percent": 17, "third": "Ba", "third_percent": 24, "fourth": null, "fourth_percent": 0}, "nominal_atomic_percent": {"Ba": 8.44, "O": 64.85, "Ta": 5.98, "Ti": 20.74}, "method": "One cell of this glass, which learned potentials quenched from the melt and DFT then relaxed. One cell's values scatter about the glass's. Springs kept the hot anions from pairing. So fast a quench leaves more disorder than a real glass has, and the composition may really crystallise or unmix. VASP then calculated the cells in r²SCAN+rVV10 at one k-point, without spin. A cell counts as relaxed if no force is over 0.15 eV/Å. A learned potential proposes how the ions follow a strain or a field, and directions in which it slides are pinned. That can leave one cell's modulus a fifth too high. The moduli are Voigt's averages, an upper bound. Neighbours are counted within 1.32 times the cation's usual distance to its three nearest anions, and their means are over the cations. The mean bond length averages each kind of bond's median. The formation energy is from the elements' crystals and molecules, whose runs had their own cutoff and k-meshes, with no correction. The electrons' responses are plain r²SCAN's. The spectrum is of independent electrons on a finer mesh, with the empty bands raised by HSE06's shift. Tauc's line is fitted where α is 30,000 to 200,000 per cm, and no gap is given where it ends well below the cells' lowest transitions. The index is at 633 nm, from ε∞ in a finite field, with that spectrum's dispersion.", "check_against_measurements": {"summary": "Against measurements on dense films and bulk glasses of oxides and oxynitrides, this method's mean error, and its root-mean-square error in a change, were: density 1% low and 5% (45 cases); Young's modulus 18% low and 21% (29 cases); index 1% high and 3% (34 cases); dielectric constant κ 3% low and 37% (76 cases); Tauc gap 13% low and 23% (31 cases, and 1 with no value). Over amorphous materials of all sorts, they were 1% high and 2% for 50 bond lengths, and 1% high and 13% for 53 coordination numbers. No formation energy or thermal conductivity was compared.", "properties": {"density": {"bar": "met", "least_change_taken_as_resolved": "12%"}, "Young's modulus": {"bar": "missed, with an error in a change of 21% (23% among films), against a bar of 11% and 64% for predicting no change", "least_change_taken_as_resolved": "26%"}, "refractive index": {"bar": "missed, with an error in a change of 4.1% among films, against a bar of 3.5% and 19% for predicting no change", "least_change_taken_as_resolved": "7%"}, "dielectric constant κ": {"bar": "missed, with an error in a change of 37% (45% among films), against a bar of 15% and 90% for predicting no change", "least_change_taken_as_resolved": "57%"}, "Tauc gap": {"bar": "missed, with an error in a change of 23%, against a bar of 9% and 39% for predicting no change", "least_change_taken_as_resolved": "26%"}, "mean bond length": {"bar": "missed, with an error in a change of 2.7% among films, against a bar of 2% and 22% for predicting no change", "least_change_taken_as_resolved": "4%"}, "mean coordination number": {"bar": "missed, with an error in a change of 13% (15% among films), against a bar of 10% and 69% for predicting no change", "least_change_taken_as_resolved": "17%"}}}, "atoms_in_the_cell": {"Ba": 9, "O": 66, "Ta": 6, "Ti": 21}, "density_g_per_cm3": 5.197, "youngs_modulus_gpa": 92.27, "mean_coordination": 6.389, "mean_bond_length_angstrom": 2.26, "formation_energy_ev_per_atom": -3.307, "static_dielectric_constant": 21.651, "refractive_index": 2.145, "tauc_gap_ev": 4.36, "bulk_modulus_gpa": 71.106, "shear_modulus_gpa": 35.938, "electronic_dielectric_constant": 4.391, "hse06_gap_between_levels_at_gamma_ev": 4.275, "failures": [], "structure_from_the_learned_potential": {"cubic_cell_side_angstrom": 11.221, "positions_angstrom": {"Ba": [[9.207, 2.455, 6.335], [1.755, 8.309, 4.444], [11.182, 0.954, 10.634], [3.598, 3.994, 9.956], [5.741, 8.073, 10.241], [4.316, 0.531, 10.572], [8.673, 6.623, 4.331], [3.826, 0.637, 6.307], [9.929, 8.27, 9.138]], "O": [[2.72, 0.512, 3.575], [4.723, 7.485, 5.798], [10.609, 2.615, 8.549], [3.62, 10.279, 8.535], [9.253, 2.995, 10.608], [6.517, 2.715, 6.393], [1.561, 3.955, 6.661], [1.749, 6.71, 1.155], [7.573, 1.257, 8.32], [9.591, 10.233, 0.142], [5.035, 2.36, 4.204], [8.968, 1.027, 4.123], [0.46, 10.35, 8.629], [6.999, 5.377, 5.9], [8.696, 7.199, 6.947], [6.079, 10.259, 6.754], [0.317, 8.506, 11.19], [7.495, 3.358, 1.559], [8.595, 1.176, 1.576], [1.844, 9.837, 6.611], [10.669, 7.253, 2.367], [6.606, 9.506, 1.327], [4.975, 2.791, 1.314], [10.283, 5.47, 10.989], [2.488, 1.689, 1.35], [10.593, 5.762, 8.207], [1.114, 4.346, 9.131], [8.821, 7.856, 0.544], [7.859, 3.408, 4.125], [1.218, 4.175, 1.091], [6.59, 5.881, 0.56], [8.056, 6.387, 9.603], [2.937, 8.386, 10.178], [4.585, 4.902, 5.478], [6.029, 7.069, 7.91], [7.773, 9.301, 4.981], [2.883, 3.553, 2.974], [3.78, 8.808, 1.697], [8.976, 5.497, 1.941], [2.125, 10.552, 0.355], [5.981, 7.858, 3.628], [10.37, 3.477, 2.303], [0.24, 1.044, 2.145], [10.94, 9.959, 5.003], [10.191, 4.654, 5.292], [3.246, 5.82, 8.043], [9.327, 10.832, 6.727], [0.844, 9.524, 2.29], [1.122, 6.266, 5.876], [0.888, 5.34, 3.293], [3.398, 6.494, 3.42], [8.509, 4.205, 8.213], [4.799, 1.988, 8.405], [4.888, 0.174, 2.082], [2.172, 1.841, 9.113], [5.715, 4.604, 8.137], [7.116, 0.476, 10.96], [9.192, 9.832, 2.686], [0.752, 2.771, 4.281], [0.717, 1.219, 6.69], [7.665, 9.623, 9.002], [4.153, 5.204, 0.972], [6.426, 3.113, 10.259], [5.911, 5.024, 3.235], [1.316, 7.663, 8.231], [4.835, 10.002, 4.385]], "Ta": [[1.233, 5.851, 7.724], [2.644, 5.312, 2.064], [4.046, 1.825, 2.675], [7.637, 5.956, 7.713], [10.849, 5.419, 1.649], [9.204, 10.433, 4.475]], "Ti": [[2.132, 8.623, 0.498], [7.721, 2.277, 11.204], [8.065, 10.697, 0.944], [5.93, 4.466, 1.508], [8.404, 6.198, 0.236], [1.03, 2.733, 2.528], [4.789, 5.852, 7.117], [7.633, 10.749, 7.713], [5.899, 9.012, 5.391], [10.455, 8.823, 1.397], [10.086, 4.266, 9.292], [0.645, 4.523, 5.017], [8.781, 2.587, 2.805], [2.123, 9.39, 8.521], [1.71, 11.208, 2.106], [0.225, 10.756, 6.783], [6.185, 3.726, 4.998], [4.98, 6.409, 4.229], [1.138, 2.691, 7.995], [6.35, 2.741, 8.345], [5.178, 9.56, 2.478]]}}, "structure_relaxed_by_dft": {"cubic_cell_side_angstrom": 11.188, "positions_angstrom": {"Ba": [[9.198, 2.471, 6.29], [1.821, 8.303, 4.426], [11.155, 0.943, 10.602], [3.57, 3.952, 9.922], [5.735, 8.074, 10.201], [4.317, 0.508, 10.554], [8.615, 6.646, 4.26], [3.828, 0.649, 6.302], [9.907, 8.248, 9.107]], "O": [[2.699, 0.528, 3.579], [4.661, 7.458, 5.783], [10.573, 2.574, 8.497], [3.628, 10.253, 8.527], [9.245, 2.985, 10.571], [6.518, 2.715, 6.382], [1.544, 3.947, 6.643], [1.696, 6.657, 1.143], [7.566, 1.26, 8.308], [9.553, 10.213, 0.149], [5.012, 2.345, 4.212], [8.96, 1.032, 4.111], [0.472, 10.327, 8.601], [6.934, 5.401, 5.848], [8.669, 7.21, 6.888], [6.044, 10.234, 6.757], [0.311, 8.501, 11.156], [7.487, 3.362, 1.543], [8.574, 1.172, 1.574], [1.866, 9.788, 6.602], [10.631, 7.237, 2.381], [6.579, 9.457, 1.333], [4.967, 2.757, 1.298], [10.26, 5.458, 10.929], [2.483, 1.674, 1.346], [10.539, 5.754, 8.172], [1.074, 4.312, 9.106], [8.806, 7.832, 0.541], [7.827, 3.409, 4.11], [1.226, 4.139, 1.084], [6.567, 5.882, 0.562], [8.01, 6.406, 9.553], [2.935, 8.347, 10.161], [4.548, 4.869, 5.47], [6.008, 7.071, 7.871], [7.715, 9.318, 4.96], [2.883, 3.534, 2.971], [3.744, 8.778, 1.735], [8.952, 5.484, 1.909], [2.125, 10.515, 0.355], [5.964, 7.831, 3.642], [10.337, 3.474, 2.273], [0.227, 1.023, 2.143], [10.928, 9.904, 4.987], [10.152, 4.682, 5.268], [3.227, 5.79, 8.039], [9.31, 10.814, 6.696], [0.852, 9.48, 2.289], [1.134, 6.27, 5.857], [0.888, 5.315, 3.272], [3.395, 6.451, 3.412], [8.481, 4.203, 8.175], [4.81, 1.985, 8.408], [4.884, 0.152, 2.102], [2.167, 1.822, 9.084], [5.705, 4.607, 8.118], [7.083, 0.481, 10.941], [9.176, 9.795, 2.689], [0.725, 2.771, 4.277], [0.761, 1.197, 6.645], [7.655, 9.621, 8.979], [4.136, 5.17, 0.937], [6.429, 3.149, 10.242], [5.886, 4.989, 3.214], [1.302, 7.637, 8.239], [4.785, 9.962, 4.404]], "Ta": [[1.219, 5.837, 7.706], [2.648, 5.275, 2.058], [4.035, 1.806, 2.674], [7.621, 5.957, 7.667], [10.836, 5.415, 1.618], [9.185, 10.412, 4.486]], "Ti": [[2.109, 8.578, 0.506], [7.704, 2.27, 11.166], [8.03, 10.66, 0.957], [5.909, 4.44, 1.477], [8.374, 6.176, 0.218], [1.013, 2.708, 2.527], [4.767, 5.84, 7.1], [7.615, 10.732, 7.677], [5.854, 8.977, 5.408], [10.411, 8.8, 1.413], [10.089, 4.234, 9.258], [0.642, 4.542, 4.996], [8.758, 2.589, 2.787], [2.131, 9.361, 8.508], [1.704, 11.156, 2.105], [0.25, 10.704, 6.754], [6.157, 3.707, 4.976], [4.974, 6.358, 4.231], [1.133, 2.653, 7.947], [6.354, 2.754, 8.326], [5.164, 9.507, 2.502]]}}, "run_times": ["melt and quench on the learned potential PET-MAD-S 1.6 (with VASP's single points, to correct its pressure), 6 runs (100 to 102 atoms): 7,767 to 17,273 s each on 4 vCPUs (AMD EPYC).", "r²SCAN+rVV10 relaxation in VASP, 6 runs (100 to 102 atoms): 621 to 5,609 s each on 16 vCPUs (AMD EPYC, Intel Xeon).", "r²SCAN response to a field in VASP, 4 runs (100 to 102 atoms): 2,264 to 4,719 s each on 16 vCPUs (AMD EPYC).", "r²SCAN+rVV10 force constants in VASP, 4 runs (100 to 102 atoms): 715 to 2,508 s each on 16 vCPUs (AMD EPYC, Intel Xeon).", "r²SCAN+rVV10 elastic constants in VASP, 6 runs (100 to 102 atoms): 1,323 to 3,444 s each on 16 vCPUs (AMD EPYC, Intel Xeon).", "HSE06 levels in VASP, 4 runs (100 to 102 atoms): 321 to 469 s each on 16 vCPUs (AMD EPYC, Intel Xeon).", "r²SCAN optical spectrum in VASP, 4 runs (100 to 102 atoms): 921 to 1,343 s each on 16 vCPUs (AMD EPYC, Intel Xeon)."]}